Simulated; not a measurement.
{"formula": "C12H17PS3", "space_group": "P2_1", "property": "relaxed structure and formation energy", "method": {"name": "r²SCAN+rVV10", "program": "dft", "known_error": "On molecular and organic crystals with hydrogen in our tests, none with a Hubbard U, it put 14 formation energies 0.1 eV per atom below their measured enthalpies, and made volumes 5% too small, on average. Its competing phases and elements may have used any of our builds. Put on one zero, their energies agreed within 0.13 meV per atom in nine of ten, but about one magnetic run in fifty ended in another state."}, "notes": ["The hull is built from a list of measured and predicted phases of these elements, in the same method. Most of those were relaxed by a learned potential and then loosely by DFT, which in a few left the potential's cell as it was.", "The formation energy leaves out zero-point energy, which matters with so much hydrogen.", "The cohesive energy is relative to free atoms, and not to free molecules.", "An organic compound can lie far above the hull and still keep, since its bonds change only over high barriers.", "The groups are judged by their atoms' distances, and leave out bonds to metals.", "A label such as C1 counts that element's sites, in the structure's order.", "Our list of phases has no other structure of this formula, so none was compared.", "In a crystal of molecules, the gap in r²SCAN+rVV10 was typically 35 to 45% narrower than by G₀W₀ in our tests."], "structure": {"cell": {"a": 6.549, "b": 7.129, "c": 14.478, "beta": 100.41}, "sites": [["C", "2a", 0.0132, 0, 0.4902], ["C", "2a", 0.0586, 0.033, 0.5861], ["C", "2a", 0.1417, 0.4514, 0.0581], ["C", "2a", 0.1618, 0.0344, 0.4346], ["C", "2a", 0.2116, 0.2634, 0.1034], ["C", "2a", 0.2549, 0.099, 0.6277], ["C", "2a", 0.2869, 0.9021, 0.8016], ["C", "2a", 0.3568, 0.1004, 0.4757], ["C", "2a", 0.3679, 0.7868, 0.116], ["C", "2a", 0.4037, 0.7432, 0.7639], ["C", "2a", 0.4048, 0.1314, 0.5721], ["C", "2a", 0.4348, 0.7283, 0.2178], ["H", "2a", 0.0588, 0.5083, 0.3709], ["H", "2a", 0.0408, 0.4197, 0.9912], ["H", "2a", 0.0512, 0.5328, 0.1005], ["H", "2a", 0.0732, 0.1747, 0.0966], ["H", "2a", 0.1384, 0.4465, 0.5414], ["H", "2a", 0.1247, 0.0092, 0.3596], ["H", "2a", 0.1207, 0.8683, 0.7854], ["H", "2a", 0.2204, 0.8608, 0.1096], ["H", "2a", 0.3263, 0.6269, 0.2383], ["H", "2a", 0.3462, 0.7247, 0.6886], ["H", "2a", 0.3213, 0.1935, 0.0662], ["H", "2a", 0.3296, 0.914, 0.8778], ["H", "2a", 0.369, 0.6131, 0.7979], ["H", "2a", 0.4317, 0.8539, 0.2614], ["H", "2a", 0.473, 0.1283, 0.4327], ["H", "2a", 0.4418, 0.682, 0.3972], ["H", "2a", 0.4812, 0.8824, 0.0947], ["P", "2a", 0.3031, 0.1368, 0.7533], ["S", "2a", 0.1015, 0.3065, 0.7957], ["S", "2a", 0.3172, 0.2622, 0.2286], ["S", "2a", 0.3418, 0.6038, 0.0276]], "relaxed_in": "r²SCAN+rVV10", "before_relaxation": {"source": "a measured one from the Crystallography Open Database", "space_group": "P2_1", "cell": {"a": 6.65, "b": 7.313, "c": 14.687, "beta": 101.62}, "sites": [["C", "2a", 0.013, 0, 0.4883], ["C", "2a", 0.063, 0.026, 0.5813], ["C", "2a", 0.151, 0.427, 0.0561], ["C", "2a", 0.158, 0.031, 0.4367], ["C", "2a", 0.224, 0.247, 0.1048], ["C", "2a", 0.255, 0.085, 0.6258], ["C", "2a", 0.285, 0.886, 0.7987], ["C", "2a", 0.35, 0.082, 0.4788], ["C", "2a", 0.368, 0.759, 0.1158], ["C", "2a", 0.4, 0.734, 0.7597], ["C", "2a", 0.403, 0.114, 0.5749], ["C", "2a", 0.4355, 0.705, 0.2165], ["H", "2a", 0.0376, 0.5022, 0.3825], ["H", "2a", 0.0527, 0.3955, 0.9938], ["H", "2a", 0.071, 0.4985, 0.0988], ["H", "2a", 0.0998, 0.1583, 0.0931], ["H", "2a", 0.1211, 0.4603, 0.5404], ["H", "2a", 0.1248, 0.0176, 0.3711], ["H", "2a", 0.1303, 0.8507, 0.7863], ["H", "2a", 0.2248, 0.8208, 0.1084], ["H", "2a", 0.3358, 0.6048, 0.2311], ["H", "2a", 0.3385, 0.7256, 0.6888], ["H", "2a", 0.3391, 0.196, 0.073], ["H", "2a", 0.3417, 0.8927, 0.8699], ["H", "2a", 0.3688, 0.6129, 0.7918], ["H", "2a", 0.4252, 0.82, 0.2571], ["H", "2a", 0.4516, 0.0973, 0.4422], ["H", "2a", 0.4632, 0.6537, 0.3965], ["H", "2a", 0.4737, 0.8536, 0.1009], ["P", "2a", 0.3024, 0.1162, 0.7518], ["S", "2a", 0.1042, 0.28, 0.7927], ["S", "2a", 0.3252, 0.2481, 0.2275], ["S", "2a", 0.3464, 0.578, 0.0299]]}}, "values": {"formation_energy_eV_per_atom": -0.085, "energy_above_hull_meV_per_atom": 104, "cohesive_energy_eV_per_atom": 4.48, "band_gap_eV": 3.26, "gap_is_direct": false, "least_direct_gap_eV": 3.29, "density_g_per_cm3": 1.44, "volume_Å3_per_atom": 10.07, "magnetic_order": "none", "covalent_groups_of_non_metals_per_formula_unit": {"C12H17PS3": 1}, "dimensions_of_bonding": 0, "is_polar": true, "nearest_neighbours_Å": {"C–H": 1.08, "C–C": 1.39, "C–P": 1.81, "C–S": 1.81, "P–S": 1.97}, "neighbours": {"C1, C2, C4, C8 and C11": "1 H at 1.08 to 1.09 Å and 2 C at 1.39 to 1.40 Å (C–C–C 120°)", "C3, C5, C9 and C10": "2 H at 1.09 to 1.10 Å (107 to 108° apart), 1 C at 1.52 to 1.53 Å and 1 S at 1.81 to 1.82 Å (C–C–S 117 to 119°)", "C6": "2 C at 1.40 Å (120° apart) and 1 P at 1.81 Å", "C7 and C12": "2 H at 1.09 to 1.10 Å (107 to 108° apart), 1 C at 1.52 Å and 1 P at 1.81 to 1.82 Å (C–C–P 115 to 119°)", "H1, H2, H3, H4, H5, H6, H7, H8, H9, H10, H11, H12, H13, H14, H15, H16 and H17": "1 C at 1.08 to 1.10 Å", "P": "3 C (2 at 1.81 and 1 at 1.82 Å) and 1 S at 1.97 Å", "S1": "1 P at 1.97 Å", "S2 and S3": "2 C at 1.81 to 1.82 Å (104 to 105° apart)"}, "lowest_mixture_of_other_formulas": [{"formula": "CH4", "space_group": "I-43m", "share_of_atoms": 0.644, "formation_energy_eV_per_atom": -0.258, "structure_is_from": "the Materials Project"}, {"formula": "C", "share_of_atoms": 0.235}, {"formula": "P2S7", "space_group": "P-1", "share_of_atoms": 0.068, "formation_energy_eV_per_atom": -0.174, "structure_is_from": "the Materials Project"}, {"formula": "P4S10", "space_group": "P-1", "share_of_atoms": 0.053, "formation_energy_eV_per_atom": -0.209, "structure_is_from": "the Materials Project"}], "energy_above_that_mixture_meV_per_atom": 104}, "measured": ["Measured at 291 K: a = 6.650 Å, b = 7.313 Å, c = 14.687 Å and β = 101.62° (Inorganic Chemistry, 1997; COD 4323379). The relaxed volume is 5.0% smaller. In the measured cell, the relaxed fractional coordinates put every atom but H within 0.13 Å of its measured place, and every H within 0.26 Å. A measured place of H is often rough, above all where it was found with X-rays, which hardly see H and put it too near the atom that it is bonded to."], "notes_on_the_results": {"notes": ["DFT reaches this structure both by itself and after a learned potential has taken the relaxation's first steps. No distortion of lower symmetry was looked for, except any that an order of spins or orbitals brings, so the crystal may be unstable against one.", "The strongest bonds, judged by their lengths, form separate C₁₂H₁₇PS₃ groups, and the shortest contact between those is H–H at 2.08 Å. Between atoms other than H it is C–C at 3.51 Å.", "The formation energy is relative to graphite, H₂ molecules, black P (measured enthalpies usually start from red P or else from white P, which lies higher) and orthorhombic S₈.", "No moments survive from a start with parallel spins.", "The band gap is indirect, from Γ to the zone-boundary point k = (0.5, 0, 0). The least direct gap lies at the zone-boundary point k = (0.5, 0, 0). Here k is in the reciprocal axes of the conventional cell."]}, "run_times": {"relaxation_and_ground_state": ["The learned potential PET-MAD, first guess at the structure, which DFT may not use (66 atoms): 26 s on 4 vCPUs (Intel Xeon).", "r²SCAN+rVV10 single point, 2 runs (66 atoms, 18 k-points, spin-polarised): 24 to 25 s each on 16 vCPUs (AMD EPYC).", "r²SCAN+rVV10 relaxation, 4 runs (66 atoms): from 23 s (12 k-points, 8 steps) to 43 s (18 k-points, 12 steps) on 16 vCPUs (AMD EPYC), summing to 2.1 min.", "r²SCAN+rVV10 single point with band energies, 3 runs (66 atoms, 18 k-points): from 17 s (bands at 11 k-points) to 37 s (bands at 52 k-points) on 16 vCPUs (AMD EPYC), summing to 78 s.", "Together these used 70 vCPU-minutes."]}}